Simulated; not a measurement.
{"formula": "Zr3NiIrCuAl3", "space_group": "P-6", "property": "Bader charges", "method": {"name": "r²SCAN, with Bader's analysis of the density", "program": "our DFT code", "known_error": "In our tests on over 100 crystals, our DFT code's and VASP's mean charges of an element differed by 0.01 e in the median, and by about 0.3 e at most, in perchlorates, where our DFT code's match a calculation with all the electrons."}, "notes": ["A Bader charge is not an oxidation state: in a salt it's usually smaller, and in an alloy it also counts how the atoms share the space.", "Our own script averages the atoms' charges, and gives any maximum of the density on a bond between two like atoms of a non-metal or metalloid to those atoms.", "Electrons between the atoms, as in an electride, count as an atom's unless the density has a maximum there.", "The values leave out spin–orbit coupling."], "values": {"mean_charges_e": {"Zr": 1.56, "Ni": -3.05, "Ir": -3.16, "Cu": -1.77, "Al": 1.1}, "mean_basin_volumes_Å3": {"Zr": 14.2, "Ni": 24.7, "Ir": 29.2, "Cu": 21.0, "Al": 10.6}}, "structure": {"cell": {"a": 6.979, "c": 3.541}, "sites": [["Zr", "3j", 0.0032, 0.4053, 0], ["Ni", "1a", 0, 0, 0], ["Ir", "1d", "1/3", "2/3", 0.5], ["Cu", "1f", "2/3", "1/3", 0.5], ["Al", "3k", 0.246, 0.2427, 0.5]], "relaxed_in": "r²SCAN", "starting_structure": "a calculated one from the Open Quantum Materials Database"}, "ground_state": {"method": "r²SCAN", "program": "our DFT code", "energy_above_hull_meV_per_atom": 3, "magnetic_order": "none"}, "run_times": {"this_property": ["Our DFT code, r²SCAN single point with Bader charges (9 atoms, 686 k-points): 43 s on 4 vCPUs (AMD EPYC)."]}}